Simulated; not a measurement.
{"material": "amorphous Sn₅₅Zn₂₁Mg₁₇In₇ oxide", "family": "amorphous oxide semiconductors", "design": {"base": "Sn", "second": "Mg", "second_percent": 17, "third": "Zn", "third_percent": 21, "fourth": "In", "fourth_percent": 7}, "nominal_atomic_percent": {"In": 2.71, "Mg": 6.58, "O": 61.32, "Sn": 21.28, "Zn": 8.12}, "method": "One cell of this glass, which learned potentials quenched from the melt and DFT then relaxed. One cell's values scatter about the glass's. Springs kept the hot anions from pairing. So fast a quench leaves more disorder than a real glass has, and the composition may really crystallise or unmix. VASP then calculated the cells in r²SCAN+rVV10 at one k-point, without spin. A cell counts as relaxed if no force is over 0.15 eV/Å. A learned potential proposes how the ions follow a strain or a field, and directions in which it slides are pinned. That can leave one cell's modulus a fifth too high. The moduli are Voigt's averages, an upper bound. Neighbours are counted within 1.32 times the cation's usual distance to its three nearest anions, and their means are over the cations. The mean bond length averages each kind of bond's median. The formation energy is from the elements' crystals and molecules, whose runs had their own cutoff and k-meshes, with no correction. The electrons' responses are plain r²SCAN's. ε∞ is from our DFT code, by perturbation theory on a 3×3×3 mesh, with the cells as VASP had relaxed them. The ions' part of κ is VASP's, with Born charges from a finite field at one k-point. The spectrum is VASP's, of independent electrons on a 3×3×3 mesh, with the empty bands raised by HSE06's shift. Tauc's line is fitted where α is 30,000 to 200,000 per cm, and no gap is given where it ends well below the cells' lowest transitions. The index is at 633 nm, from our DFT code's ε∞, with that spectrum's dispersion.", "check_against_measurements": {"summary": "Against measurements on dense films and bulk glasses of oxides and oxynitrides, this method's mean error, and its root-mean-square error in a change, were: density 1% low and 5% (45 cases); Young's modulus 18% low and 21% (29 cases); index 1% high and 3% (34 cases); dielectric constant κ 3% low and 37% (76 cases); Tauc gap 13% low and 23% (31 cases, and 1 with no value). Over amorphous materials of all sorts, they were 1% high and 2% for 50 bond lengths, and 1% high and 13% for 53 coordination numbers. No formation energy or thermal conductivity was compared. Those cases had ε∞ from VASP's finite field at one k-point, so the index and κ with our DFT code's ε∞ haven't been compared with measurements.", "properties": {"density": {"bar": "met", "least_change_taken_as_resolved": "12%"}, "Young's modulus": {"bar": "missed, with an error in a change of 21% (23% among films), against a bar of 11% and 64% for predicting no change", "least_change_taken_as_resolved": "26%"}, "refractive index": {"bar": "missed, with an error in a change of 4.1% among films, against a bar of 3.5% and 19% for predicting no change", "least_change_taken_as_resolved": "7%"}, "dielectric constant κ": {"bar": "missed, with an error in a change of 37% (45% among films), against a bar of 15% and 90% for predicting no change", "least_change_taken_as_resolved": "57%"}, "mean bond length": {"bar": "missed, with an error in a change of 2.7% among films, against a bar of 2% and 22% for predicting no change", "least_change_taken_as_resolved": "4%"}, "mean coordination number": {"bar": "missed, with an error in a change of 13% (15% among films), against a bar of 10% and 69% for predicting no change", "least_change_taken_as_resolved": "17%"}}}, "atoms_in_the_cell": {"In": 2, "Mg": 7, "O": 60, "Sn": 21, "Zn": 8}, "density_g_per_cm3": 5.897, "youngs_modulus_gpa": 110.101, "mean_coordination": 5.316, "mean_bond_length_angstrom": 2.047, "formation_energy_ev_per_atom": -1.888, "static_dielectric_constant": 14.009, "refractive_index": 2.061, "bulk_modulus_gpa": 101.058, "shear_modulus_gpa": 41.755, "electronic_dielectric_constant": 4.045, "hse06_gap_between_levels_at_gamma_ev": 2.454, "failures": [], "structure_from_the_learned_potential": {"cubic_cell_side_angstrom": 10.725, "positions_angstrom": {"In": [[3.37, 3.405, 10.721], [8.282, 4.674, 0.81]], "Mg": [[1.897, 8.294, 7.536], [7.225, 0.047, 6.192], [5.858, 4.713, 2.299], [7.811, 9.675, 9.436], [0.555, 8.173, 2.036], [7.859, 7.611, 7.074], [0.407, 2.899, 2.18]], "O": [[2.665, 4.694, 4.277], [2.678, 5.959, 6.489], [0.958, 10.392, 4.081], [7.986, 4.309, 5.203], [5.871, 6.42, 5.98], [3.856, 0.46, 8.122], [4.915, 2.565, 9.421], [3.511, 1.852, 5.412], [9.048, 8.56, 8.38], [1.233, 3.637, 0.514], [8.984, 10.451, 0.106], [10.095, 1.321, 1.883], [9.085, 10.219, 5.403], [2.963, 1.221, 10.63], [3.55, 7.796, 8.53], [6.26, 1.695, 7.068], [0.128, 6.721, 3.494], [4.644, 4.283, 7.026], [3.653, 10.23, 3.557], [7.432, 5.935, 2.935], [6.445, 8.953, 6.282], [1.427, 9.682, 8.964], [9.812, 5.529, 10.497], [4.617, 1.653, 2.357], [6.259, 7.055, 8.483], [9.071, 6.155, 7.587], [7.541, 4.064, 8.22], [3.948, 4.238, 1.858], [7.575, 8.173, 0.16], [9.876, 4.477, 2.322], [5.401, 3.778, 4.193], [5.772, 9.625, 9.156], [4.752, 6.41, 3.606], [1.421, 9.881, 1.308], [2.009, 1.974, 2.823], [3.257, 5.193, 9.674], [9.663, 9.103, 2.897], [1.854, 6.786, 1.341], [8.225, 0.225, 7.968], [3.322, 9.226, 6.286], [2.532, 2.862, 8.104], [4.698, 10.257, 1.051], [0.281, 1.241, 9.609], [6.436, 8.814, 3.068], [10.498, 8.144, 0.149], [9.267, 2.368, 7.262], [0.23, 4.2, 8.206], [6.875, 1.1, 10.234], [8.771, 2.89, 10.366], [7.318, 3.1, 2.161], [8.432, 7.2, 5.062], [10.517, 4.814, 5.37], [7.545, 0.229, 2.319], [6.368, 0.936, 4.579], [0.755, 7.854, 5.934], [1.172, 6.77, 8.741], [4.31, 7.38, 0.659], [1.151, 0.572, 6.701], [9.187, 2.035, 4.322], [6.375, 5.306, 0.416]], "Sn": [[1.245, 6.139, 5.062], [4.367, 5.296, 5.313], [4.915, 8.729, 7.548], [7.644, 2.081, 8.531], [5.624, 10.66, 2.956], [8.283, 1.453, 0.972], [2.053, 4.948, 8.159], [2.888, 0.36, 1.819], [1.909, 0.897, 8.537], [4.404, 2.326, 7.345], [9.816, 0.276, 3.63], [4.92, 0.548, 10.01], [9.155, 5.519, 3.938], [7.305, 2.668, 4.203], [0.155, 10.073, 10.47], [5.982, 7.168, 10.469], [2.512, 0.007, 5.243], [9.267, 4.304, 6.981], [6.527, 7.311, 4.28], [9.958, 7.047, 9.226], [3.613, 2.938, 3.526]], "Zn": [[0.589, 5.431, 1.044], [2.73, 7.157, 10.208], [9.965, 8.506, 4.939], [8.123, 9.037, 1.741], [9.906, 0.538, 6.897], [3.536, 6.259, 2.067], [6.128, 5.243, 7.858], [10.668, 3.164, 9.826]]}}, "structure_relaxed_by_dft": {"cubic_cell_side_angstrom": 10.72, "positions_angstrom": {"In": [[3.373, 3.409, 0.013], [8.28, 4.653, 0.789]], "Mg": [[1.903, 8.281, 7.531], [7.222, 0.044, 6.177], [5.866, 4.68, 2.28], [7.806, 9.665, 9.433], [0.551, 8.176, 2.037], [7.877, 7.618, 7.059], [0.399, 2.902, 2.191]], "O": [[2.654, 4.666, 4.297], [2.679, 5.961, 6.489], [0.951, 10.383, 4.077], [7.985, 4.305, 5.209], [5.9, 6.383, 5.991], [3.867, 0.456, 8.115], [4.91, 2.569, 9.42], [3.509, 1.844, 5.405], [9.063, 8.571, 8.376], [1.238, 3.634, 0.526], [8.977, 10.441, 0.099], [10.089, 1.322, 1.878], [9.078, 10.221, 5.402], [2.953, 1.221, 10.621], [3.556, 7.776, 8.528], [6.264, 1.713, 7.052], [0.115, 6.725, 3.489], [4.639, 4.281, 7.029], [3.648, 10.227, 3.556], [7.391, 5.936, 2.957], [6.438, 8.935, 6.258], [1.458, 9.668, 8.974], [9.811, 5.518, 10.488], [4.615, 1.663, 2.35], [6.27, 7.063, 8.475], [9.068, 6.154, 7.581], [7.551, 4.066, 8.226], [3.946, 4.251, 1.873], [7.577, 8.153, 0.153], [9.86, 4.482, 2.319], [5.394, 3.793, 4.192], [5.769, 9.626, 9.15], [4.683, 6.478, 3.671], [1.411, 9.881, 1.301], [2.004, 1.974, 2.821], [3.257, 5.189, 9.68], [9.657, 9.103, 2.891], [1.851, 6.792, 1.352], [8.208, 0.22, 7.962], [3.324, 9.221, 6.286], [2.527, 2.854, 8.084], [4.691, 10.255, 1.049], [0.272, 1.23, 9.586], [6.431, 8.813, 3.071], [10.497, 8.131, 0.151], [9.267, 2.359, 7.246], [0.236, 4.196, 8.199], [6.869, 1.106, 10.232], [8.776, 2.878, 10.357], [7.307, 3.096, 2.156], [8.43, 7.21, 5.054], [10.514, 4.827, 5.368], [7.536, 0.225, 2.317], [6.355, 0.936, 4.572], [0.775, 7.849, 5.916], [1.174, 6.768, 8.737], [4.319, 7.388, 0.674], [1.154, 0.557, 6.708], [9.177, 2.045, 4.307], [6.375, 5.298, 0.413]], "Sn": [[1.255, 6.134, 5.042], [4.364, 5.297, 5.324], [4.916, 8.723, 7.548], [7.649, 2.083, 8.524], [5.617, 10.655, 2.946], [8.278, 1.442, 0.966], [2.058, 4.949, 8.161], [2.877, 0.36, 1.815], [1.919, 0.893, 8.539], [4.403, 2.327, 7.341], [9.802, 0.28, 3.627], [4.921, 0.553, 10.008], [9.137, 5.525, 3.939], [7.295, 2.672, 4.203], [0.149, 10.058, 10.453], [5.974, 7.156, 10.457], [2.505, 0.003, 5.24], [9.274, 4.298, 6.974], [6.511, 7.322, 4.299], [9.951, 7.041, 9.223], [3.607, 2.937, 3.53]], "Zn": [[0.593, 5.432, 1.038], [2.723, 7.165, 10.218], [9.976, 8.508, 4.924], [8.114, 9.01, 1.743], [9.908, 0.524, 6.91], [3.538, 6.274, 2.083], [6.148, 5.246, 7.83], [10.673, 3.161, 9.825]]}}, "run_times": ["r²SCAN response to a field in our DFT code, 4 runs (98 to 101 atoms): 25 to 34 s each on one H100."]}